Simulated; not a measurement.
{"material": "amorphous SiO₂/largely crystalline HfO₂ with an oxide layer of 75% Sr and 25% Ho", "family": "dipole layers between amorphous silica and largely crystalline hafnia", "design": {"dopant": "Sr", "codopant": "Ho", "share": 25}, "added_cations_1e14_per_cm2": {"Ho": 1.81, "Sr": 5.44}, "method": "Learned potentials made this structure. NEP89 quenched the two films, and PET-MAD relaxed them, and then, with every mass set to 25 u, melted the middle of the stack at 5000 K, held it at 3200 K for 4.5 ps, cooled it to 1400 K in 9 ps and then to 100 K, and relaxed it. r²SCAN in our DFT code at 500 eV (PAW, Γ point, dipole correction) then relaxed it for up to 12 steps, towards 0.12 eV/Å. Atoms tagged 0 stayed where the potentials put them, and those tagged 2 moved as one body. The undoped stacks' and crystalline oxides' values were calculated beforehand in our DFT code, with the same PAW files. A threshold shift is the vacuum step of a blank, which is the same stack with a layer of HfO₂, less this stack's. The learned potential is poor for open 4f shells, so it melted Y in place of Ho, and only the DFT relaxation tells the two apart. There Ho is trivalent, with its 4f electrons held in the core, so their levels are left out of the gap.", "check_against_measurements": "This method missed its check: for six elements, differences between mean shifts were 0.32 V off, where 0.25 was allowed and predicting no change gives 0.44. That supports a large change's direction, and not its size. The other quantities are unchecked. No measured shift was compared for Ho. Measured with Sr alone, in other stacks: the most negative of five caps of unknown dose (Kirsch et al., Applied Physics Letters, 2008), whose shifts were 0.25 to 0.6 V in size (Sivasubramani et al., VLSI Symposium 2007).", "limits": "There is no silicon channel, gate metal or fixed charge, and the layer was put at the interface by hand. The potentials have no explicit long-range electrostatics. PET-MAD's energies favour large dipoles more than r²SCAN's do, so it probably exaggerates differences between layers. The slab's free faces can set its gap. The melt's height is fixed by an assumed volume for each oxide, which the added thickness mostly repeats.", "note": "This is one small glass. Its step scatters from glass to glass by 0.6 to 1.2 V, depending on the layer, so only the mean of many is a prediction. A state's shares are as our DFT code divides it among the atoms, and another division would give other shares.", "caution": "Some of these results are doubtful; see the notes after them.", "zero_of_the_shifts": "The blank only adds HfO₂ to HfO₂, which should shift nothing, yet its vacuum step lies 0.26 ± 0.05 V from that of the stack with no layer, for an unknown cause. So the zero of these shifts is unsure by about that much, and those from the blank were mostly more negative than the measured ones.", "threshold_shift_of_all_cells_V": {"mean": -0.954, "standard_error": 0.081, "cells": 128, "mean_from_the_stack_with_no_layer": -0.689}, "r2SCAN": {"vacuum_step_hafnia_less_silica_eV": 0.213, "slab_gap_eV": 3.974, "highest_filled_state_shares": {"Si": 0.0, "O": 0.95, "Hf": 0.04, "Sr": 0.0, "Ho": 0.0}, "lowest_empty_state_shares": {"Si": 0.22, "O": 0.72, "Hf": 0.01, "Sr": 0.05, "Ho": 0.01}, "threshold_shift_V": -1.631, "largest_force_left_eV_per_angstrom": 0.069, "dopants": {"Ho": {"effective_coordination_number": 4.64, "oxygen_bond_angstrom": 2.187, "share_of_its_oxygens_on_Si": 0.62, "share_of_its_oxygens_on_Hf": 0.38}, "Sr": {"effective_coordination_number": 4.8, "oxygen_bond_angstrom": 2.498, "share_of_its_oxygens_on_Si": 0.72, "share_of_its_oxygens_on_Hf": 0.34}}, "Si_O_Si_bridges": 41, "oxygens_on_one_Si": 15, "O_O_bonds": 0}, "structure_from_the_learned_potentials": {"cell_angstrom": [10.5, 10.5, 29.0], "elements": "Si O O Si Si Si Si O O Si Si O Si O O O O O O Si O O Si O O O O Si O Si O Si O O O O O O Si O O O Si O Si O Si Si O Si O Si Si O O Si O O O O O O O Si O Si O O O O O O O O O Hf Hf Hf O O O Hf O Hf O Hf O Hf Hf Hf O O O Hf O O Hf Hf O O Hf Hf O O O Hf O O Hf O O Hf O O O O O Hf Hf O O Hf O O Hf O O Hf Hf O O O O O O O O O O O Hf O O O Sr Sr O O O O Ho O O Sr Ho Sr O O Sr O Sr", "tags": "00011000001101010111011001100101111101110100111110001101111001001010101012121222221222212211211211212121112211121121212211221222211121121121112211111111111111111", "positions_angstrom": [[0.76, 0.581, 5.89], [4.452, 4.374, 8.056], [8.65, 3.185, 6.779], [2.49, 5.209, 11.147], [4.888, 9.252, 10.728], [4.683, 7.5, 6.59], [5.706, 1.906, 5.983], [0.191, 9.733, 6.597], [2.17, 0.05, 5.238], [8.631, 1.666, 6.19], [6.912, 7.127, 10.891], [5.436, 7.747, 10.7], [9.533, 9.768, 7.74], [8.664, 3.904, 15.878], [4.379, 6.017, 5.977], [7.432, 3.093, 13.707], [1.183, 1.844, 6.816], [8.005, 0.555, 12.866], [5.675, 1.83, 12.471], [4.646, 0.692, 13.039], [5.341, 3.475, 5.718], [1.407, 8.478, 8.982], [2.902, 4.884, 14.224], [3.704, 10.429, 7.493], [3.813, 7.754, 7.946], [1.051, 4.579, 11.135], [10.465, 8.274, 11.193], [9.352, 4.511, 7.383], [2.787, 3.875, 6.08], [9.178, 2.402, 16.518], [4.206, 8.718, 5.599], [8.392, 4.256, 14.324], [10.003, 10.113, 9.249], [7.563, 5.626, 14.367], [1.016, 9.902, 13.422], [4.721, 0.444, 14.621], [7.197, 1.58, 5.44], [5.067, 9.857, 12.191], [3.6, 3.418, 9.128], [2.059, 3.514, 13.886], [8.646, 0.603, 7.433], [7.464, 6.956, 9.348], [1.56, 3.396, 7.027], [2.054, 3.38, 8.572], [2.872, 7.836, 9.277], [3.039, 5.611, 12.65], [0.601, 9.3, 10.154], [0.522, 3.036, 13.957], [1.187, 0.158, 10.934], [7.62, 7.162, 7.738], [9.89, 1.242, 5.197], [4.726, 0.668, 8.523], [1.546, 0.586, 12.502], [3.65, 4.128, 10.59], [8.622, 8.436, 7.735], [7.39, 1.958, 12.477], [6.985, 5.691, 11.534], [3.98, 1.852, 9.394], [0.165, 2.562, 15.453], [9.582, 4.357, 8.979], [0.354, 4.46, 6.748], [0.529, 1.878, 12.75], [4.675, 0.869, 5.263], [4.265, 4.461, 6.432], [7.999, 2.637, 11.186], [3.661, 10.243, 5.868], [7.705, 8.094, 11.947], [8.454, 5.859, 7.154], [8.713, 8.65, 14.625], [5.608, 1.663, 7.6], [5.51, 10.184, 9.528], [6.298, 7.531, 6.851], [10.146, 5.028, 20.061], [6.65, 1.523, 23.801], [7.664, 8.422, 20.112], [5.211, 1.522, 22.275], [8.932, 9.326, 16.532], [10.467, 5.017, 22.271], [6.324, 10.271, 21.988], [9.094, 5.016, 23.739], [3.798, 6.777, 21.795], [10.462, 1.521, 22.272], [2.227, 3.322, 18.388], [5.209, 8.523, 22.28], [3.796, 10.275, 21.792], [7.797, 10.27, 23.373], [9.056, 3.262, 21.787], [3.738, 6.922, 19.542], [7.8, 6.77, 23.373], [7.8, 3.267, 23.371], [4.404, 4.64, 14.679], [6.636, 8.751, 16.26], [3.838, 8.527, 23.753], [1.502, 8.729, 17.938], [10.378, 10.256, 18.175], [9.05, 6.772, 21.788], [3.69, 10.318, 19.667], [9.036, 10.171, 19.735], [1.398, 8.522, 23.8], [7.75, 5.008, 19.225], [2.547, 6.772, 23.377], [8.834, 3.359, 19.577], [6.333, 3.27, 21.979], [10.28, 1.483, 20.16], [5.197, 6.94, 18.108], [3.803, 3.155, 19.603], [1.083, 3.269, 21.98], [6.655, 5.018, 23.8], [1.167, 1.584, 18.673], [5.147, 10.197, 18.025], [4.421, 5.036, 20.053], [2.549, 3.269, 23.374], [2.542, 1.504, 20.141], [0.2, 8.306, 16.457], [1.076, 6.771, 21.987], [5.027, 8.589, 20.111], [1.074, 10.273, 21.986], [8.894, 6.769, 19.691], [2.545, 10.273, 23.376], [9.09, 8.522, 23.743], [8.364, 7.548, 17.847], [6.461, 8.47, 18.482], [3.84, 1.522, 23.749], [3.805, 3.268, 21.791], [6.406, 1.396, 18.51], [6.325, 6.772, 21.989], [1.403, 5.019, 23.8], [10.461, 8.522, 22.273], [5.216, 5.019, 22.276], [7.747, 2.587, 17.589], [2.408, 0.148, 18.043], [10.222, 8.409, 20.053], [9.046, 10.272, 21.786], [2.125, 6.73, 18.356], [7.76, 1.593, 19.969], [6.65, 8.521, 23.803], [2.545, 8.7, 19.776], [5.074, 1.444, 20.144], [1.397, 1.525, 23.801], [8.952, 0.838, 16.067], [4.721, 9.409, 15.912], [9.849, 4.163, 13.525], [3.843, 5.02, 23.745], [9.09, 1.516, 23.746], [9.52, 5.75, 10.927], [1.998, 7.98, 14.527], [10.098, 2.851, 17.893], [2.976, 8.734, 16.539], [4.727, 8.093, 14.471], [3.1, 1.022, 12.607], [9.325, 9.458, 12.789], [7.713, 10.196, 18.175], [2.69, 6.455, 10.085], [5.428, 4.308, 12.542], [6.828, 7.638, 14.161], [0.955, 4.988, 17.204], [5.112, 2.921, 18.096], [3.353, 9.01, 10.316], [10.192, 2.431, 10.231], [1.938, 5.744, 15.154], [6.293, 4.795, 17.115]]}, "structure_after_r2SCAN": {"cell_angstrom": [10.5, 10.5, 29.0], "elements": "Si O O Si Si Si Si O O Si Si O Si O O O O O O Si O O Si O O O O Si O Si O Si O O O O O O Si O O O Si O Si O Si Si O Si O Si Si O O Si O O O O O O O Si O Si O O O O O O O O O Hf Hf Hf O O O Hf O Hf O Hf O Hf Hf Hf O O O Hf O O Hf Hf O O Hf Hf O O O Hf O O Hf O O Hf O O O O O Hf Hf O O Hf O O Hf O O Hf Hf O O O O O O O O O O O Hf O O O Sr Sr O O O O Ho O O Sr Ho Sr O O Sr O Sr", "tags": "00011000001101010111011001100101111101110100111110001101111001001010101012121222221222212211211211212121112211121121212211221222211121121121112211111111111111111", "positions_angstrom": [[0.76, 0.581, 5.89], [4.452, 4.374, 8.056], [8.65, 3.185, 6.779], [2.513, 5.177, 11.106], [4.931, 9.171, 10.68], [4.683, 7.5, 6.59], [5.706, 1.906, 5.983], [0.191, 9.733, 6.597], [2.17, 0.05, 5.238], [8.631, 1.666, 6.19], [7.017, 7.182, 10.88], [5.52, 7.688, 10.584], [9.533, 9.768, 7.74], [8.959, 3.492, 15.773], [4.379, 6.017, 5.977], [7.544, 2.994, 13.621], [1.183, 1.844, 6.816], [8.177, 0.498, 12.809], [5.775, 1.689, 12.476], [4.769, 0.534, 13.034], [5.341, 3.475, 5.718], [1.445, 8.464, 8.889], [3.063, 4.724, 14.056], [3.704, 10.429, 7.493], [3.813, 7.754, 7.946], [1.084, 4.522, 11.088], [10.56, 8.217, 11.113], [9.352, 4.511, 7.383], [2.787, 3.875, 6.08], [9.605, 2.034, 16.378], [4.206, 8.718, 5.599], [8.613, 4.01, 14.292], [10.029, 10.095, 9.238], [7.885, 5.407, 14.507], [1.22, 9.72, 13.297], [4.872, 0.195, 14.592], [7.197, 1.58, 5.44], [5.167, 9.74, 12.132], [3.603, 3.403, 9.112], [2.238, 3.386, 13.588], [8.646, 0.603, 7.433], [7.531, 6.864, 9.341], [1.56, 3.396, 7.027], [2.054, 3.38, 8.572], [2.873, 7.79, 9.257], [3.075, 5.639, 12.569], [0.663, 9.262, 10.08], [0.736, 2.861, 13.798], [1.333, 0.076, 10.822], [7.62, 7.162, 7.738], [9.89, 1.242, 5.197], [4.726, 0.668, 8.523], [1.715, 0.431, 12.401], [3.683, 4.108, 10.564], [8.622, 8.436, 7.735], [7.464, 1.846, 12.422], [7.131, 5.843, 11.734], [3.975, 1.842, 9.386], [0.524, 2.307, 15.284], [9.582, 4.357, 8.979], [0.354, 4.46, 6.748], [0.662, 1.693, 12.615], [4.675, 0.869, 5.263], [4.265, 4.461, 6.432], [7.944, 2.562, 11.09], [3.661, 10.243, 5.868], [7.848, 8.212, 11.809], [8.454, 5.859, 7.154], [9.09, 8.341, 14.438], [5.608, 1.663, 7.6], [5.5, 10.148, 9.488], [6.298, 7.531, 6.851], [10.657, 4.604, 19.839], [7.172, 1.099, 23.606], [8.159, 8.021, 19.919], [5.734, 1.098, 22.08], [9.363, 8.944, 16.374], [10.989, 4.593, 22.076], [6.846, 9.847, 21.793], [9.616, 4.592, 23.544], [4.32, 6.353, 21.6], [10.984, 1.097, 22.077], [2.728, 2.902, 18.186], [5.731, 8.099, 22.086], [4.318, 9.851, 21.598], [8.319, 9.846, 23.178], [9.578, 2.838, 21.592], [4.214, 6.509, 19.376], [8.322, 6.345, 23.178], [8.322, 2.842, 23.176], [4.574, 4.429, 14.393], [7.008, 8.385, 16.076], [4.36, 8.103, 23.558], [1.909, 8.31, 17.845], [10.81, 9.881, 18.0], [9.572, 6.348, 21.593], [4.161, 9.904, 19.491], [9.489, 9.775, 19.553], [1.92, 8.098, 23.605], [8.229, 4.596, 19.116], [3.069, 6.348, 23.182], [9.326, 2.923, 19.428], [6.855, 2.846, 21.785], [10.769, 1.101, 19.971], [5.639, 6.54, 17.912], [4.294, 2.742, 19.408], [1.605, 2.845, 21.785], [7.177, 4.594, 23.606], [1.654, 1.183, 18.493], [5.585, 9.799, 17.851], [4.918, 4.618, 19.839], [3.071, 2.845, 23.179], [3.026, 1.096, 19.957], [0.613, 7.939, 16.315], [1.598, 6.347, 21.792], [5.523, 8.171, 19.919], [1.596, 9.848, 21.792], [9.368, 6.36, 19.505], [3.067, 9.849, 23.182], [9.612, 8.098, 23.548], [8.781, 7.125, 17.649], [6.91, 8.057, 18.289], [4.362, 1.098, 23.554], [4.327, 2.844, 21.596], [6.879, 0.972, 18.358], [6.847, 6.348, 21.794], [1.925, 4.595, 23.605], [10.983, 8.098, 22.078], [5.738, 4.595, 22.081], [8.256, 2.175, 17.529], [2.85, -0.289, 17.884], [10.741, 7.975, 19.794], [9.568, 9.848, 21.591], [2.584, 6.321, 18.232], [8.239, 1.128, 19.833], [7.172, 8.097, 23.608], [3.033, 8.288, 19.628], [5.562, 1.026, 19.958], [1.92, 1.101, 23.606], [9.384, 0.477, 15.888], [5.062, 9.061, 15.773], [10.018, 3.935, 13.416], [4.366, 4.596, 23.55], [9.612, 1.092, 23.551], [9.637, 5.808, 10.882], [2.244, 7.745, 14.384], [10.585, 2.46, 17.715], [3.369, 8.295, 16.39], [5.096, 7.852, 14.255], [3.244, 0.899, 12.564], [9.517, 9.426, 12.745], [8.158, 9.785, 17.988], [2.654, 6.386, 9.997], [5.587, 4.176, 12.317], [7.166, 7.338, 14.018], [1.385, 4.603, 17.159], [5.606, 2.504, 17.914], [3.383, 8.899, 10.336], [10.184, 2.406, 10.258], [2.124, 5.499, 15.069], [6.789, 4.459, 17.072]]}, "notes_on_the_results": {"known_limit": "Where our DFT code holds a lanthanide's 4f shell in the core, it uses pslibrary's PAW files with an added f projector. That projector was set by agreement with VASP, so a repeat in VASP isn't wholly independent. "}, "run_times": ["melt and quench of 2 cells with the learned potential PET-MAD, 64 runs (161 atoms): 2,515 to 6,656 s each on 4 vCPUs (AMD EPYC, Intel Xeon).", "r²SCAN relaxation in our DFT code, 128 runs (161 atoms): 128 to 1,848 s each on 16 vCPUs (AMD EPYC, Intel Xeon).", "HSE06 single point in our DFT code, 4 runs (161 atoms): 502 to 836 s each on 16 vCPUs (AMD EPYC, Intel Xeon)."]}